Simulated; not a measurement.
{"formula": "Sm3Co4Ge13", "space_group": "Pm-3n", "property": "relaxed structure and formation energy", "method": {"name": "r²SCAN", "program": "our DFT code", "known_error": "On compounds of trivalent lanthanides with 4f in the core in our tests, it missed measured volumes by 1.5% and five formation enthalpies by 0.1 eV per atom on average. Its competing phases and elements may have used any of our builds. Put on one zero, their energies agreed within 0.13 meV per atom in nine of ten, but about one magnetic run in fifty ended in another state."}, "notes": ["A learned potential took the relaxation's first steps, and DFT finished it. No distortion of lower symmetry was looked for, except any that an order of spins or orbitals brings, so the crystal may be unstable against one.", "The hull is built from a list of measured and predicted phases of these elements, in the same method. Most of those were relaxed by a learned potential and then loosely by DFT, which in a few left the potential's cell as it was.", "The states at the Fermi level are averaged over about 0.1 eV.", "A label such as Ge1 counts that element's sites, in the structure's order.", "Our list of phases has no other structure of this formula, so none was compared.", "Sm is calculated as trivalent, with its 4f electrons held in the core, so their moment and levels are left out. Its PAW file is pslibrary's, regenerated with an added f projector that was set by agreement with VASP.", "Holding 4f in the core leaves false steps in formation energy from one lanthanide to the next. The energy above the hull mostly cancels these steps. r²SCAN puts the magnetic metals Cr, Fe and Co too low in energy beside many of their compounds, so one that has been made can seem unstable, most of all where that element is among its competing phases. In our tests, the formation energies of CoSb, Co₂P, Zr₂Co, HfCo₂, FeGe, FeSi and Cr₃Si lay about 0.1 to 0.2 eV per atom above measured ones, but those of Pt's alloys with Cr or Fe (CrPt₃, FePt, FePt₃ and Fe₃Pt) lay about as far below. A frozen 4f shell overstates the lanthanides' contraction."], "values": {"formation_energy_eV_per_atom": -0.318, "energy_above_hull_meV_per_atom": 84, "band_gap_eV": 0.0, "states_at_fermi_level_per_eV_per_atom": 0.29, "unenhanced_sommerfeld_coefficient_mJ_per_K2_per_mol_of_atoms": 0.68, "density_g_per_cm3": 7.98, "volume_Å3_per_atom": 16.97, "magnetic_order_without_4f_moments": "none", "dimensions_of_bonding": 3, "is_polar": false, "nearest_neighbours_Å": {"Co–Ge": 2.4, "Ge–Ge": 2.69, "Sm–Ge": 3.08}, "neighbours": {"Sm": "12 Ge (4 at 3.08 and 8 at 3.12 Å) and 4 Co at 3.11 Å", "Co": "6 Ge at 2.40 Å and 3 Sm at 3.11 Å", "Ge1": "12 Ge at 2.97 Å [icosahedron]", "Ge2": "2 Co at 2.40 Å (133° apart), 4 Ge (1 at 2.69, 1 at 2.97 and 2 at 3.01 Å) and 3 Sm (1 at 3.08 and 2 at 3.12 Å)"}, "lowest_mixture_of_other_formulas": [{"formula": "Sm2Co3Ge5", "space_group": "C2/c", "share_of_atoms": 0.5, "formation_energy_eV_per_atom": -0.544, "structure_is_from": "the Materials Project"}, {"formula": "SmCoGe3", "space_group": "I4mm", "share_of_atoms": 0.25, "formation_energy_eV_per_atom": -0.518, "structure_is_by_analogy": true}, {"formula": "Ge", "share_of_atoms": 0.25}], "energy_above_that_mixture_meV_per_atom": 84}, "structure": {"cell": {"a": 8.789}, "sites": [["Sm", "6c", 0.25, 0, 0.5], ["Co", "8e", 0.25, 0.25, 0.25], ["Ge", "2a", 0, 0, 0], ["Ge", "24k", 0, 0.1531, 0.3006]], "relaxed_in": "r²SCAN", "before_relaxation": {"source": "a calculated one from the Materials Project", "space_group": "Pm-3n", "cell": {"a": 8.858}, "sites": [["Sm", "6c", 0.25, 0, 0.5], ["Co", "8e", 0.25, 0.25, 0.25], ["Ge", "2a", 0, 0, 0], ["Ge", "24k", 0, 0.1532, 0.3012]]}}, "notes_on_the_results": {"notes": ["The formation energy is relative to rhombohedral Sm, ferromagnetic fcc Co (lower in r²SCAN than its usual form) and diamond Ge.", "The relaxed crystal is itself among the listed phases, one from the Materials Project, and the Materials Project or the COD lists a sample in its space group.", "No lower state came from starting with parallel spins."]}, "run_times": {"relaxation_and_ground_state": ["The learned potential PET-OMat, first guess at the structure, which DFT may not use (40 atoms): 16 s on 4 vCPUs (Intel Xeon).", "Our DFT code, r²SCAN single point, 3 runs (40 atoms, spin-polarised): from 22 s (3×3×3 k-mesh) to 33 s (54 k-points, light settings) on 16 vCPUs (Intel Xeon), summing to 88 s.", "Our DFT code, r²SCAN single point (40 atoms, 54 k-points, light settings): 27 s on 4 vCPUs (Intel Xeon).", "Our DFT code, r²SCAN relaxation, 2 runs (40 atoms): 19 s (54 k-points, 6 steps) and 33 s (128 k-points, 3 steps) on 16 vCPUs.", "Our DFT code, r²SCAN single point with band energies (40 atoms, 5×5×5 k-mesh, bands at 36 k-points): 43 s on 16 vCPUs (Intel Xeon).", "Together these used 52 vCPU-minutes."]}}